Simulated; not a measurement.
{"material": "I4/mmm Gd₂BiO₂(103) on Cmcm NbB(010)", "family": "joints between two conductors", "design": {"substrate": "NbB", "film": "Gd2BiO2", "fit": 1}, "method": "One abrupt interface between two stoichiometric slabs in vacuum, at 0 K, with the film strained to the substrate. Indices are on the axes of each space group's standard setting. Each crystal was relaxed beforehand in r²SCAN+rVV10 in VASP. The learned potential PET-MAD ranked its faces and endings, and with D3 chose the arrangement, and but for magnetic metals and some other magnets set the film's thinning and inner displacements and each slab's far face, which DFT holds as they are. r²SCAN+rVV10 in our DFT code (PAW, 480 eV, dipole correction) relaxed up to 6 Å on each side of the interface, and the same atoms of each slab alone, for up to three pairs of endings. The values are those of the pair with the highest work of separation less the cost of its two cuts, which is the potential's less what the bare slabs gain in DFT.", "check_against_measurements": {"summary": "The works were compared with published values for 30 pairs. The 6 pairs of solid elements, whose values rest on estimated surface energies, were 0.27 J/m² off (root mean square), but the 24 of a metal on a carbide, nitride or boride, mostly measured as liquid drops and then raised by 28% (the median by which the solid metals' calculated surface energies exceed their liquids' measured surface tensions), were 1.3 J/m² too high on average, and their differences hardly beat predicting none (1.15 against 1.26 J/m²). The work functions of 41 faces, nearly all of elements, were 0.31 eV off, and 0.11 eV too low on average. Works between other compounds, and the distance, are unchecked. About a fifth of the library was added after this comparison: most of its magnets, ordered alloys and semimetals, every crystal of over 24 atoms, and those with Pr, Nd or a noble gas.", "properties": {"work of separation": {"bar": "missed, with an error in a change of 1.18 J/m², against a bar of 0.45 and 1.44 for predicting no change", "least_change_taken_as_resolved": "1.45 J/m²"}, "contact potential": {"bar": "missed, with an error in a change of 0.41 eV, against a bar of 0.30 and 0.82 for predicting no change", "least_change_taken_as_resolved": "0.45 eV"}}}, "known_limit": "Where our DFT code holds a lanthanide's 4f shell in the core, it uses pslibrary's PAW files with an added f projector. That projector was set by agreement with VASP, so a repeat in VASP isn't wholly independent.", "warnings": ["The 4f electrons of Gd are held in the core, as for a trivalent atom, by pslibrary's PAW files with an added f projector that was set by agreement with VASP.", "Nothing tests how far the two crystals would react in time, or whether this interface could be grown. Other faces, endings or oxygen contents can give very different values."], "substrate": {"formula": "NbB", "space_group": "Cmcm", "lattice_lengths_A": [3.292, 8.725, 3.164], "face": "(010)", "cells_in_the_ending": 1, "outer_planes_before_relaxing": "Nb, B at 0.8 Å, B at 1.8 Å, Nb at 2.5 Å", "on_the_relaxed_bare_face": "each element's outermost atom lies at a depth of 0.0 Å for Nb and 0.8 Å for B", "bare_work_function_eV": 4.12}, "film": {"formula": "Gd2BiO2", "space_group": "I4/mmm", "lattice_lengths_A": [3.882, 3.882, 13.511], "face": "(103)", "cells_in_the_ending": 1, "outer_planes_before_relaxing": "O, Gd₂Bi at 0.7 Å, O at 1.5 Å, O at 2.9 Å", "on_the_relaxed_bare_face": "each element's outermost atom lies at a depth of 0.0 Å for O, 0.7 Å for Gd and 0.8 Å for Bi", "note": "The lattice lengths are the unstrained crystal's, and the bare levels the strained film's.", "bare_work_function_eV": 3.59}, "fit": "3 cells of Gd₂BiO₂(103) on 10 of NbB(010), with [3-1-1] along [101], in 104.2 Å² and 180 atoms; the film is strained by +1.3% and −1.0% in the plane and −0.1% along its normal", "values": {"work_of_separation_J_per_m2": 2.51, "shortest_distance_across_A": 2.01, "contact_potential_eV": -0.53}, "standard_errors": {}, "definitions": {"work_of_separation_J_per_m2": "The energy to part the interface into two relaxed slabs, with the film still strained.", "shortest_distance_across_A": "The shortest distance between an atom of the substrate and one of the film.", "contact_potential_eV": "The film's work function less the substrate's, on the bare faces that join."}, "search": ["the learned potential PET-MAD, with D3's dispersion, relaxed 32 placings, and has a work of separation of 2.58 J/m² for this one", "NbB ends, before relaxing and in one cell of its face, in Nb, B at 0.8 Å, B at 1.8 Å, Nb at 2.5 Å", "Gd₂BiO₂ ends, before relaxing and in one cell of its face, in O, Gd₂Bi at 0.7 Å, O at 1.5 Å, O at 2.9 Å", "the potential has no spin, and was given Y in place of Gd"], "other_endings": [], "bonding": "shortest distance across 2.01 Å (O–Nb, the film's atom first); contacts within 1.17 times their covalent radii and 0.7 Å of both atoms' shortest: O–Nb 3.8 per nm² at 2.01–2.38 Å, Bi–Nb 7.7 per nm² at 2.91–3.34 Å, Gd–Nb 6.7 per nm² at 3.25–3.61 Å", "structure": {"cell_A": [[6.328, 6.584, 0.0], [-6.328, 9.877, 0.0], [0.0, 0.0, 38.4]], "symbols": "Nb B B Nb Nb B B Nb Nb B B Nb Nb B B Nb Nb B B Nb Nb B B Nb Nb B B Nb Nb B B Nb Nb B B Nb Nb B B Nb Nb B B Nb Nb B B Nb Nb B B Nb Nb B B Nb Nb B B Nb Nb B B Nb Nb B B Nb Nb B B Nb Nb B B Nb Nb B B Nb Nb B B Nb Nb B B Nb Nb B B Nb Nb B B Nb Nb B B Nb Nb B B Nb Nb B B Nb Nb B B Nb Nb B B Nb Nb B B Nb O Gd Bi Gd O O Gd Bi Gd O O Gd Bi Gd O O Gd Bi Gd O O Gd Bi Gd O O Gd Bi Gd O O Gd Bi Gd O O Gd Bi Gd O O Gd Bi Gd O O Gd Bi Gd O O Gd Bi Gd O O Gd Bi Gd O", "substrate_atoms": 120, "positions_from_the_learned_potential_A": [[-2.38, 6.58, 7.62], [-0.79, 8.23, 8.36], [-2.37, 8.23, 9.34], [-0.79, 6.58, 10.1], [-2.37, 8.23, 11.92], [-0.79, 9.88, 12.67], [-2.37, 6.58, 13.7], [-0.79, 8.23, 14.45], [-2.37, 6.58, 16.28], [-0.79, 8.24, 17.04], [-2.38, 8.29, 17.98], [-0.71, 9.94, 18.75], [-2.38, 9.88, 7.62], [-0.79, 11.52, 8.36], [-2.37, 11.52, 9.34], [-0.79, 9.87, 10.1], [-2.37, 11.52, 11.92], [-0.79, 13.17, 12.67], [-2.37, 9.88, 13.7], [-0.78, 11.52, 14.45], [-2.37, 9.9, 16.28], [-0.78, 11.55, 17.07], [-2.36, 11.52, 18.1], [-0.73, 13.18, 18.89], [-5.54, 9.88, 7.62], [-3.96, 11.52, 8.36], [0.79, 1.64, 9.34], [-3.95, 9.87, 10.1], [0.79, 1.65, 11.92], [2.37, 3.29, 12.67], [-5.54, 9.88, 13.7], [-3.96, 11.52, 14.46], [-5.55, 9.88, 16.3], [-3.96, 11.51, 17.07], [0.78, 1.63, 18.07], [2.42, 3.31, 18.7], [0.79, 3.29, 7.62], [2.37, 4.93, 8.36], [0.79, 4.94, 9.34], [2.37, 3.29, 10.1], [0.79, 4.94, 11.92], [2.37, 6.58, 12.67], [0.79, 3.29, 13.7], [2.37, 4.93, 14.45], [0.78, 3.28, 16.3], [2.36, 4.95, 17.02], [0.77, 4.95, 18.04], [2.36, 6.61, 18.77], [0.79, 6.58, 7.62], [2.37, 8.23, 8.36], [0.79, 8.23, 9.34], [2.37, 6.58, 10.1], [0.79, 8.23, 11.92], [2.37, 9.88, 12.67], [0.79, 6.58, 13.7], [2.37, 8.23, 14.44], [0.79, 6.58, 16.27], [2.37, 8.24, 17.03], [0.77, 8.23, 18.03], [2.39, 9.82, 18.86], [0.79, 9.88, 7.62], [2.37, 11.52, 8.36], [0.79, 11.52, 9.34], [2.37, 9.87, 10.1], [0.79, 11.52, 11.92], [-3.96, 6.58, 12.67], [0.79, 9.88, 13.7], [2.38, 11.52, 14.44], [0.8, 9.88, 16.28], [2.39, 11.51, 17.08], [0.82, 11.55, 17.96], [-3.85, 6.56, 18.86], [0.79, 13.17, 7.62], [-3.96, 8.23, 8.36], [0.79, 14.81, 9.34], [-3.95, 6.58, 10.1], [0.79, 14.82, 11.92], [-3.96, 9.88, 12.67], [0.79, 13.17, 13.7], [-3.95, 8.23, 14.45], [0.8, 13.18, 16.28], [-3.95, 8.22, 17.06], [0.81, 14.82, 18.02], [-3.99, 9.88, 18.84], [-2.38, 13.17, 7.62], [-0.79, 14.81, 8.36], [3.95, 4.94, 9.34], [-0.79, 13.17, 10.1], [3.96, 4.94, 11.92], [5.54, 6.58, 12.67], [-2.37, 13.17, 13.7], [-0.79, 14.81, 14.45], [-2.36, 13.16, 16.3], [-0.78, 14.81, 17.08], [3.95, 4.94, 17.98], [5.43, 6.56, 18.87], [3.95, 6.58, 7.62], [-0.79, 1.64, 8.36], [3.95, 8.23, 9.34], [5.54, 6.58, 10.1], [3.96, 8.23, 11.92], [-0.79, 3.29, 12.67], [3.96, 6.58, 13.7], [-0.79, 1.65, 14.45], [3.96, 6.58, 16.27], [-0.79, 1.64, 17.07], [3.96, 8.23, 17.94], [-0.79, 3.26, 18.88], [3.95, 9.88, 7.62], [-0.79, 4.93, 8.36], [-2.37, 4.94, 9.34], [-0.79, 3.29, 10.1], [-2.37, 4.94, 11.92], [-0.79, 6.58, 12.67], [3.96, 9.88, 13.7], [-0.79, 4.94, 14.45], [3.95, 9.88, 16.27], [-0.79, 4.92, 17.07], [-2.36, 4.89, 18.02], [-0.9, 6.61, 18.78], [0.07, 3.56, 30.78], [4.67, 9.04, 29.95], [3.14, 5.7, 29.96], [-0.31, 5.64, 30.1], [-2.03, 4.53, 29.33], [4.4, 8.85, 27.82], [2.62, 7.7, 27.13], [1.15, 4.33, 27.08], [-2.31, 4.35, 27.09], [4.37, 6.5, 26.42], [2.29, 7.46, 24.95], [0.48, 6.31, 24.34], [-0.82, 2.98, 24.36], [4.0, 6.25, 24.24], [2.2, 5.12, 23.51], [-0.12, 6.0, 22.2], [-1.94, 4.82, 21.55], [3.33, 7.99, 21.14], [1.53, 4.81, 21.43], [-0.27, 3.54, 20.87], [-2.04, 6.85, 30.78], [2.57, 12.33, 29.95], [1.03, 9.0, 29.96], [-2.42, 8.94, 30.1], [-4.14, 7.83, 29.33], [2.29, 12.15, 27.82], [0.51, 10.99, 27.13], [-0.96, 7.62, 27.08], [-4.42, 7.64, 27.09], [2.26, 9.79, 26.42], [0.19, 10.76, 24.94], [-1.58, 9.59, 24.3], [-3.05, 6.24, 24.31], [1.94, 9.56, 24.26], [0.19, 8.4, 23.54], [-1.96, 9.24, 22.13], [-3.77, 8.08, 21.67], [0.96, 11.38, 20.98], [-0.23, 8.07, 21.44], [-2.21, 6.79, 20.55], [-4.15, 10.14, 30.78], [0.46, 15.62, 29.95], [-1.08, 12.29, 29.96], [1.8, 2.35, 30.1], [0.08, 1.24, 29.33], [0.18, 15.44, 27.82], [-1.6, 14.28, 27.13], [-3.07, 10.91, 27.08], [-0.2, 1.06, 27.09], [0.15, 13.09, 26.42], [-1.95, 14.05, 24.94], [2.63, 3.02, 24.2], [-5.05, 9.63, 24.37], [-0.2, 12.85, 24.25], [-1.95, 11.68, 23.51], [2.22, 2.75, 21.95], [0.47, 1.49, 21.48], [-0.96, 14.77, 21.41], [-2.36, 11.35, 21.36], [-4.13, 10.09, 20.85]], "relaxed_positions_A": [[-2.38, 6.58, 7.62], [-0.79, 8.23, 8.36], [-2.37, 8.23, 9.34], [-0.79, 6.58, 10.1], [-2.37, 8.23, 11.92], [-0.79, 9.88, 12.67], [-2.37, 6.58, 13.7], [-0.79, 8.23, 14.45], [-2.37, 6.57, 16.29], [-0.8, 8.24, 17.05], [-2.37, 8.28, 18.0], [-0.74, 9.93, 18.75], [-2.38, 9.88, 7.62], [-0.79, 11.52, 8.36], [-2.37, 11.52, 9.34], [-0.79, 9.87, 10.1], [-2.37, 11.52, 11.92], [-0.79, 13.17, 12.67], [-2.37, 9.88, 13.7], [-0.79, 11.52, 14.44], [-2.37, 9.9, 16.29], [-0.78, 11.55, 17.09], [-2.35, 11.53, 18.11], [-0.67, 13.19, 18.92], [-5.54, 9.88, 7.62], [-3.96, 11.52, 8.36], [0.79, 1.64, 9.34], [-3.95, 9.87, 10.1], [0.79, 1.65, 11.92], [2.37, 3.29, 12.67], [-5.54, 9.88, 13.7], [-3.96, 11.53, 14.46], [-5.54, 9.88, 16.31], [-3.95, 11.51, 17.11], [0.78, 1.63, 18.06], [2.42, 3.33, 18.75], [0.79, 3.29, 7.62], [2.37, 4.93, 8.36], [0.79, 4.94, 9.34], [2.37, 3.29, 10.1], [0.79, 4.94, 11.92], [2.37, 6.58, 12.67], [0.79, 3.29, 13.7], [2.37, 4.93, 14.45], [0.79, 3.29, 16.32], [2.36, 4.95, 17.06], [0.75, 4.94, 18.07], [2.32, 6.59, 18.8], [0.79, 6.58, 7.62], [2.37, 8.23, 8.36], [0.79, 8.23, 9.34], [2.37, 6.58, 10.1], [0.79, 8.23, 11.92], [2.37, 9.88, 12.67], [0.79, 6.58, 13.7], [2.37, 8.23, 14.44], [0.78, 6.58, 16.29], [2.36, 8.23, 17.06], [0.77, 8.23, 18.06], [2.43, 9.86, 18.86], [0.79, 9.88, 7.62], [2.37, 11.52, 8.36], [0.79, 11.52, 9.34], [2.37, 9.87, 10.1], [0.79, 11.52, 11.92], [-3.96, 6.58, 12.67], [0.79, 9.88, 13.7], [2.38, 11.52, 14.44], [0.8, 9.88, 16.3], [2.39, 11.52, 17.08], [0.83, 11.55, 17.97], [-3.88, 6.56, 18.89], [0.79, 13.17, 7.62], [-3.96, 8.23, 8.36], [0.79, 14.81, 9.34], [-3.95, 6.58, 10.1], [0.79, 14.82, 11.92], [-3.96, 9.88, 12.67], [0.79, 13.17, 13.7], [-3.96, 8.23, 14.44], [0.8, 13.19, 16.29], [-3.95, 8.23, 17.07], [0.82, 14.83, 18.03], [-3.95, 9.86, 18.87], [-2.38, 13.17, 7.62], [-0.79, 14.81, 8.36], [3.95, 4.94, 9.34], [-0.79, 13.17, 10.1], [3.96, 4.94, 11.92], [5.54, 6.58, 12.67], [-2.37, 13.17, 13.7], [-0.79, 14.82, 14.45], [-2.36, 13.17, 16.32], [-0.78, 14.82, 17.1], [3.95, 4.95, 18.02], [5.42, 6.6, 18.89], [3.95, 6.58, 7.62], [-0.79, 1.64, 8.36], [3.95, 8.23, 9.34], [5.54, 6.58, 10.1], [3.96, 8.23, 11.92], [-0.79, 3.29, 12.67], [3.96, 6.58, 13.7], [-0.79, 1.64, 14.44], [3.95, 6.57, 16.29], [-0.79, 1.64, 17.07], [3.96, 8.22, 17.95], [-0.82, 3.19, 18.94], [3.95, 9.88, 7.62], [-0.79, 4.93, 8.36], [-2.37, 4.94, 9.34], [-0.79, 3.29, 10.1], [-2.37, 4.94, 11.92], [-0.79, 6.58, 12.67], [3.96, 9.88, 13.7], [-0.79, 4.94, 14.44], [3.96, 9.88, 16.28], [-0.79, 4.91, 17.11], [-2.36, 4.89, 18.03], [-0.91, 6.61, 18.8], [0.09, 3.58, 30.95], [4.69, 9.06, 30.12], [3.15, 5.72, 30.13], [-0.29, 5.66, 30.27], [-2.02, 4.56, 29.5], [4.41, 8.87, 27.98], [2.63, 7.72, 27.3], [1.17, 4.35, 27.25], [-2.3, 4.37, 27.26], [4.39, 6.52, 26.59], [2.29, 7.48, 25.08], [0.46, 6.32, 24.46], [-0.82, 2.99, 24.49], [4.03, 6.27, 24.36], [2.2, 5.14, 23.63], [-0.13, 6.0, 22.3], [-1.95, 4.81, 21.66], [3.37, 8.02, 21.11], [1.58, 4.86, 21.5], [-0.24, 3.56, 20.88], [-2.02, 6.87, 30.95], [2.58, 12.35, 30.12], [1.04, 9.02, 30.13], [-2.4, 8.96, 30.27], [-4.13, 7.85, 29.5], [2.3, 12.17, 27.98], [0.52, 11.01, 27.3], [-0.94, 7.64, 27.25], [-4.41, 7.66, 27.26], [2.28, 9.81, 26.59], [0.19, 10.77, 25.07], [-1.6, 9.59, 24.4], [-3.04, 6.27, 24.43], [1.97, 9.59, 24.39], [0.21, 8.42, 23.63], [-2.02, 9.23, 22.21], [-3.84, 8.06, 21.71], [0.94, 11.39, 20.99], [-0.25, 8.07, 21.48], [-2.19, 6.77, 20.56], [-4.13, 10.17, 30.95], [0.47, 15.64, 30.12], [-1.07, 12.31, 30.13], [1.82, 2.37, 30.27], [0.09, 1.26, 29.5], [0.19, 15.46, 27.98], [-1.59, 14.3, 27.3], [-3.05, 10.93, 27.25], [-0.19, 1.08, 27.26], [0.17, 13.11, 26.59], [-1.95, 14.06, 25.08], [2.61, 3.02, 24.32], [-5.06, 9.62, 24.47], [-0.17, 12.88, 24.36], [-1.95, 11.69, 23.61], [2.19, 2.74, 22.03], [0.38, 1.48, 21.68], [-1.03, 14.7, 21.47], [-2.37, 11.35, 21.43], [-4.24, 10.11, 20.85]], "largest_force_eV_per_A": 0.078}, "run_times": ["structure search with the learned potential PET-MAD and D3 (180 atoms): 190 s on 16 vCPUs (AMD EPYC).", "r²SCAN+rVV10 relaxation of a slab in our DFT code, 2 runs (60 to 180 atoms): 633 to 3,880 s each on 16 vCPUs (Intel Xeon).", "r²SCAN+rVV10 single point of a slab in our DFT code (180 atoms): 816 s on 60 vCPUs (Intel Xeon).", "r²SCAN+rVV10 relaxation of a slab in our DFT code (120 atoms): 160 s on 16 vCPUs (Intel Xeon).", "r²SCAN+rVV10 single point of a slab in our DFT code (120 atoms): 456 s on 16 vCPUs (Intel Xeon).", "r²SCAN+rVV10 single point of a slab in our DFT code (60 atoms): 419 s on 16 vCPUs (Intel Xeon)."]}